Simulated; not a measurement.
{"formula": "TiCrRhAl", "space_group": "F-43m", "property": "Bader charges", "method": {"name": "r²SCAN, with Bader's analysis of the density", "program": "our DFT code", "known_error": "In our tests on over 100 crystals, our DFT code's and VASP's mean charges of an element differed by 0.01 e in the median, and by about 0.3 e at most, in perchlorates, where our DFT code's match a calculation with all the electrons."}, "notes": ["Sites are numbered by element in the order of the structure's list, and are given only where an element's atoms differ by 0.05 e or more.", "A range is over the atoms of one site, which the magnetic order or its distortion makes unlike.", "A Bader charge is not an oxidation state: in a salt it's usually smaller, and in an alloy it also counts how the atoms share the space.", "Our own script averages the atoms' charges, and gives any maximum of the density on a bond between two like atoms of a non-metal or metalloid to those atoms.", "Electrons between the atoms, as in an electride, count as an atom's unless the density has a maximum there.", "The remaining notes are on the crystal's structure and ground state.", "r²SCAN puts the magnetic metals Cr, Fe and Co too low in energy beside many of their compounds, so one that has been made can seem unstable, most of all where that element is among its competing phases.", "r²SCAN can give a metal moments that are too large, or that the real one lacks, and can choose the wrong order."], "caution": "The crystal's structure or ground state is in some doubt; see the notes after the results.", "structure": {"cell": {"a": 6.079}, "sites": [["Ti", "4a", 0, 0, 0], ["Cr", "4c", 0.25, 0.25, 0.25], ["Rh", "4d", 0.75, 0.75, 0.75], ["Al", "4b", 0.5, 0.5, 0.5]], "relaxed_in": "r²SCAN", "starting_structure": "a calculated one from the Open Quantum Materials Database"}, "values": {"mean_charges_e": {"Ti": 1.3, "Cr": -0.12, "Rh": -2.53, "Al": 1.35}, "charges_of_unlike_sites_e": {"Cr": {"from": -0.28, "to": 0.04}, "Rh": {"from": -2.59, "to": -2.47}}, "mean_basin_volumes_Å3": {"Ti": 9.7, "Cr": 14.2, "Rh": 24.0, "Al": 8.2}}, "ground_state": {"method": "r²SCAN", "program": "our DFT code", "energy_above_hull_meV_per_atom": 80, "magnetic_order": "ferromagnetic", "kind_of_order_is_decided_in_this_method": false}, "notes_on_the_results": {"notes": ["The remaining notes are on the crystal's structure and ground state.", "The magnetic order is undecided, since the lowest states are too close to rank with confidence.", "A distortion to a lower symmetry shifts atoms by up to 0.06 Å, which is averaged out in the structure that is given."]}, "run_times": {"this_property": ["Our DFT code, r²SCAN single point with Bader charges (16 atoms, 1,024 k-points, spin-polarised): 2.4 min on 16 vCPUs (Intel Xeon)."]}}